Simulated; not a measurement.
{"material": "amorphous Ta₈₇La₇Hf₆ oxide", "family": "optical oxide films and glasses", "design": {"base": "Ta", "second": "Hf", "second_percent": 6, "third": "La", "third_percent": 7, "fourth": null, "fourth_percent": 0}, "nominal_atomic_percent": {"Hf": 1.76, "La": 2.06, "O": 70.59, "Ta": 25.59}, "method": "The learned potential PET-MAD-S 1.6 cooled 6 melts of about 102 atoms (starting temperature 4100 to 4500 K) at 90 to 99 K/ps, with its pressure corrected to DFT's, to 45% of their starting temperature, and then to 300 K in a few ps. r²SCAN+rVV10 then relaxed each glass's atoms and volume at 0 K. Springs kept the hot anions from pairing. So fast a quench leaves more disorder than a real glass has, and the composition may really crystallise or unmix. VASP then calculated the cells in r²SCAN+rVV10 at one k-point, without spin. A learned potential proposes how the ions follow a strain or a field, and directions in which it slides are pinned. That can leave one cell's modulus a fifth too high. The moduli are Voigt's averages, an upper bound. Neighbours are counted within 1.32 times the cation's usual distance to its three nearest anions, and their means are over the cations. The mean bond length averages each kind of bond's median. The formation energy is from the elements' crystals and molecules, with no correction. The electrons' responses are plain r²SCAN's. The spectrum is of independent electrons on a finer mesh, with the empty bands raised by HSE06's shift. Tauc's line is fitted where α is 30,000 to 200,000 per cm, and no gap is given where it ends well below the cells' lowest transitions. The index is at 633 nm, from ε∞ in a finite field, with that spectrum's dispersion.", "check_against_measurements": {"summary": "Against measurements on dense films and bulk glasses of oxides and oxynitrides, this method's mean error, and its root-mean-square error in a change, were: density 1% low and 5% (45 cases); Young's modulus 18% low and 21% (29 cases); index 1% high and 3% (34 cases); dielectric constant κ 3% low and 37% (76 cases); Tauc gap 13% low and 23% (31 cases, and 1 with no value). Over amorphous materials of all sorts, they were 1% high and 2% for 50 bond lengths, and 1% high and 13% for 53 coordination numbers. No formation energy or thermal conductivity was compared.", "properties": {"density": {"bar": "met", "least_change_taken_as_resolved": "12%"}, "Young's modulus": {"bar": "missed, with an error in a change of 21% (23% among films), against a bar of 11% and 64% for predicting no change", "least_change_taken_as_resolved": "26%"}, "refractive index": {"bar": "missed, with an error in a change of 4.1% among films, against a bar of 3.5% and 19% for predicting no change", "least_change_taken_as_resolved": "7%"}, "dielectric constant κ": {"bar": "missed, with an error in a change of 37% (45% among films), against a bar of 15% and 90% for predicting no change", "least_change_taken_as_resolved": "57%"}, "Tauc gap": {"bar": "missed, with an error in a change of 23%, against a bar of 9% and 39% for predicting no change", "least_change_taken_as_resolved": "26%"}, "mean bond length": {"bar": "missed, with an error in a change of 2.7% among films, against a bar of 2% and 22% for predicting no change", "least_change_taken_as_resolved": "4%"}, "mean coordination number": {"bar": "missed, with an error in a change of 13% (15% among films), against a bar of 10% and 69% for predicting no change", "least_change_taken_as_resolved": "17%"}}}, "density_g_per_cm3": {"mean": 7.672, "standard_error": 0.091, "cells": 6}, "youngs_modulus_gpa": {"mean": 89.298, "standard_error": 7.298, "cells": 6}, "refractive_index": {"mean": 2.113, "standard_error": 0.023, "cells": 4}, "static_dielectric_constant": {"mean": 19.697, "standard_error": 1.675, "cells": 4}, "tauc_gap_ev": {"mean": 4.7, "standard_error": 0.024, "cells": 4}, "mean_coordination": {"mean": 5.832, "standard_error": 0.081, "cells": 6}, "mean_bond_length_angstrom": {"mean": 2.019, "standard_error": 0.006, "cells": 6}, "formation_energy_ev_per_atom": {"mean": -3.118, "standard_error": 0.006, "cells": 6}, "neighbours": {"Hf": {"O": {"number": 6.455, "median_distance_angstrom": 2.106}}, "La": {"O": {"number": 7.667, "median_distance_angstrom": 2.52}}, "O": {"Hf": {"number": 0.165, "median_distance_angstrom": 2.106}, "La": {"number": 0.214, "median_distance_angstrom": 2.52}, "Ta": {"number": 2.049, "median_distance_angstrom": 1.96}}, "Ta": {"O": {"number": 5.647, "median_distance_angstrom": 1.96}}}, "spectrum": {"note": "Near and below the gap it includes the defect states that so fast a quench leaves.", "photon_energy_ev": [3.7, 4.2, 4.7, 5.2, 5.7, 6.2, 6.7, 7.2, 7.7], "epsilon_2": [0.0, 0.0, 0.04, 0.718, 2.596, 4.666, 5.479, 5.554, 5.252]}, "notes_on_the_results": {"remarks": ["HSE06's highest filled and lowest empty levels at Γ, which may be a defect's, lie 4.61, 4.66, 4.74, 4.71 eV apart in the cells. It puts the six levels on each side of the gap 1.05 eV further apart, on average, than r²SCAN does.", "Tauc's line is fitted to the cells' mean r²SCAN spectrum of independent electrons, raised by that much, where α is 30,000 to 200,000 cm⁻¹. α first reaches 10,000 cm⁻¹ at 4.85 eV and 100,000 cm⁻¹ at 5.30 eV.", "The cells' own indices are 2.178, 2.077, 2.092, 2.103, and those cells' mean density is 7.689 g/cm³."]}, "run_times": ["melt and quench on the learned potential PET-MAD-S 1.6 (with VASP's single points, to correct its pressure), 6 runs (99 to 102 atoms): 7,665 to 12,582 s each on 4 vCPUs (AMD EPYC).", "r²SCAN+rVV10 relaxation in VASP, 6 runs (99 to 102 atoms): 1,009 to 4,474 s each on 16 vCPUs (AMD EPYC, Intel Xeon).", "r²SCAN response to a field in VASP, 4 runs (99 to 102 atoms): 2,483 to 4,893 s each on 16 vCPUs (AMD EPYC).", "r²SCAN+rVV10 force constants in VASP, 4 runs (99 to 102 atoms): 597 to 1,165 s each on 16 vCPUs (AMD EPYC).", "r²SCAN+rVV10 elastic constants in VASP, 6 runs (99 to 102 atoms): 964 to 1,824 s each on 16 vCPUs (AMD EPYC, Intel Xeon).", "HSE06 levels in VASP, 4 runs (99 to 102 atoms): 423 to 614 s each on 16 vCPUs (AMD EPYC).", "r²SCAN optical spectrum in VASP, 4 runs (99 to 102 atoms): 723 to 1,559 s each on 16 vCPUs (AMD EPYC)."]}